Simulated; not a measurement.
{"formula": "As2Te3", "space_group": "C2/m", "property": "a dopant's or impurity's charge states, levels and formation energy", "of": {"defect": "interstitial Cr"}, "series": ["Guests between the atoms in As2Te3 (C2/m)", "Cr between the atoms in different crystals"], "results": {"r²SCAN+rVV10": {"method": {"name": "r²SCAN+rVV10 supercell at one k-point, searched from several starting structures in PBEsol, corrected for its size, and set against HSE06's band edges", "program": "VASP 6.6.1 for the supercells and the alignment of the band edges, and our DFT code for the host's permittivities, gap in HSE06 and competing phases, with our own scripts for the search, the relaxations and the size correction", "known_error": "As it's run here, against 10 measured levels of interstitials (all in Si or Ge), this method was 0.08 eV off on average, or 7% of the gap (18% at worst), where guessing mid-gap is 27% off. Any that it didn't find in the gap (2) count as at its edge. That passed our mark. For impurities of all sorts it missed our pass mark in Ge, since it lacked over a fifth of the levels and it often mistook the change from one guest to another: 29 levels were 24% of the gap off on average, and mostly too high. The tests of the method as it's run here weren't blind: the calculation, and our rules for which values count, were refined after results on those cases had been seen, though nothing was fitted to them. Formation energies were checked only for 8 interstitial 3d metals in Si, and were 0.43 eV (16%) from measured ones on average, and mostly too low.", "formation_energies": "They are VASP's, and aren't shifted to our DFT code's, since no repeat in that code gave one. Only one of the host's elements is set by our DFT code's formation energy of the host. VASP's PAW files here are lighter, and on 247 binary compounds such files' formation energies differed from our DFT code's by 2% on average, but by up to 0.6 eV an ion in oxides."}, "values": {"stable_charges": null, "transition_levels": null, "formation_energy_with_fermi_level_at_valence_band_top_eV": null, "formation_energy_with_fermi_level_in_mid_gap_eV": null}}, "HSE06": {"method": {"name": "HSE06 supercell at one k-point, with the atoms relaxed from where r²SCAN+rVV10 left them after a search in PBEsol, and corrected for its size", "program": "Our DFT code, after the semilocal runs in VASP 6.6.1, with our own scripts for the search, the relaxations and the size correction", "known_error": "As it's run here, against 9 measured levels of interstitials (all in Si or Ge), this method was 0.13 eV off on average, or 12% of the gap (28% at worst), where guessing mid-gap is 26% off. Any that it didn't find in the gap (2) count as at its edge. That missed our pass mark, since it lacked over a fifth of the levels. It gave no value for 1 more. For impurities of all sorts it missed our pass mark in Ge, since it lacked over a fifth of the levels and it often mistook the change from one guest to another: 30 levels were 24% of the gap off on average, and mostly too high. The tests of the method as it's run here weren't blind: the calculation, and our rules for which values count, were refined after results on those cases had been seen, though nothing was fitted to them."}, "values": {"stable_charges": null, "transition_levels": null}}, "DD-RSH-CAM": {"method": {"name": "DD-RSH-CAM supercell at one k-point, with the atoms relaxed from where r²SCAN+rVV10 left them after a search in PBEsol, and corrected for its size", "program": "Our DFT code, after the semilocal runs in VASP 6.6.1, with our own scripts for the search, the relaxations and the size correction", "known_error": "As it's run here, against 9 measured levels of interstitials (all in Si or Ge), this method was 0.23 eV off on average, or 20% of the gap (54% at worst), and mostly too high, where guessing mid-gap is 26% off. Any that it didn't find in the gap (2) count as at its edge. That missed our pass mark, since it lacked over a fifth of the levels. It gave no value for 1 more. For impurities of all sorts it missed our pass mark in Ge, since it lacked over a fifth of the levels and it often mistook the change from one guest to another: 30 levels were 23% of the gap off on average, and mostly too high. The tests of the method as it's run here weren't blind: the calculation, and our rules for which values count, were refined after results on those cases had been seen, though nothing was fitted to them."}, "values": {"stable_charges": null, "transition_levels": null}}}, "explaining_quantities": {"about": "These are for the first supercell, and the charges that came out stable, except those whose energy is only an estimate. Each functional relaxes from the last one's structure, and stops once it's predicted to gain under 8 meV more (16 in r²SCAN, after its first step), so distances may be a few hundredths of an Å off its own minimum, or still the last one's. One k-point can split bonds that should be equal, by as much as 6% for a soft centre in a narrow gap, and so a splitting of that size doesn't show a real distortion. A guest's move off its site may be false too. Orbitals are Kohn–Sham ones at the supercell's one k-point, which misses the band edges, and count from that functional's own valence-band top with no correction for the cell's charge, so they aren't transition levels. The nearest atoms needn't all be bonded.", "host_band_edges_on_r²SCAN+rVV10's_structure_with_the_mean_potentials_aligned": {"r²SCAN+rVV10": {"valence_band_top_eV": 0.0, "conduction_band_bottom_eV": 0.52}, "HSE06": {"valence_band_top_eV": -0.15, "conduction_band_bottom_eV": 0.61}}, "r²SCAN+rVV10": {"moments_and_shares": "within VASP's atomic spheres", "by_charge": {"+3": {"is_settled": false, "nearest_atoms_Å": {"As": [2.61, 2.88], "Te": [2.64, 2.71]}, "largest_move_of_a_host_atom_Å": 0.88, "the_cell's_moment_μB": 3, "moment_on_the_guest_μB": 2.84, "highest_filled_orbital": {"eV": -0.18, "percent_on_the_guest": 4}, "lowest_empty_orbital": {"eV": 0.41, "percent_on_the_guest": 25}}, "+2": {"is_settled": false, "nearest_atoms_Å": {"Te": [2.79, 2.8, 2.8, 2.81, 2.82], "As": [3.33, 3.35]}, "largest_move_of_a_host_atom_Å": 0.44, "the_cell's_moment_μB": 4, "moment_on_the_guest_μB": 3.3, "highest_filled_orbital": {"eV": 0.16, "percent_on_the_guest": 36}, "lowest_empty_orbital": {"percent_on_the_guest": 44}}, "-1": {"is_settled": false, "nearest_atoms_Å": {"As": [2.55, 2.58], "Te": [2.67, 2.7, 2.79, 2.84]}, "largest_move_of_a_host_atom_Å": 0.73, "the_cell's_moment_μB": 3, "moment_on_the_guest_μB": 2.77, "highest_filled_orbital": {"eV": 0.4, "percent_on_the_guest": 20}, "lowest_empty_orbital": {"eV": 0.66, "percent_on_the_guest": 4}}}}, "HSE06": {"moments_and_shares": "Hirshfeld's and Voronoi's, in our DFT code", "by_charge": {"+2": {"is_settled": false, "nearest_atoms_Å": {"Te": [2.79, 2.81, 2.85, 2.87], "As": [3.31, 3.32]}, "largest_move_of_a_host_atom_Å": 0.67, "the_cell's_moment_μB": 4, "moment_on_the_guest_μB": 3.69, "highest_filled_orbital": {"eV": 0.03, "percent_on_the_guest": 18}, "lowest_empty_orbital": {"eV": 1.15, "percent_on_the_guest": 2}}, "+1": {"is_settled": false, "nearest_atoms_Å": {"As": [2.56, 3.12], "Te": [2.64, 2.66, 2.71, 2.82]}, "largest_move_of_a_host_atom_Å": 0.63, "the_cell's_moment_μB": 3, "moment_on_the_guest_μB": 3.24, "highest_filled_orbital": {"eV": 0.03, "percent_on_the_guest": 5}, "lowest_empty_orbital": {"eV": 0.97, "percent_on_the_guest": 6}}}}}, "structure": {"host": {"relaxed_in": "r²SCAN+rVV10", "relaxed_by": "our DFT code", "cell": {"a": 14.613, "b": 4.022, "c": 9.989, "beta": 94.73}, "sites": [["As", "4i", 0.1175, 0, 0.4386], ["As", "4i", 0.2951, 0, 0.8586], ["Te", "4i", 0.1283, 0, 0.9679], ["Te", "4i", 0.2785, 0, 0.3361], ["Te", "4i", 0.4653, 0, 0.7121]], "starting_structure": "a measured one from the Crystallography Open Database"}, "defect_in_r²SCAN+rVV10": {"supercell_vectors_Å": [[-0.856, 0.0, 9.952], [7.307, -10.054, 0.024], [7.307, 10.054, 0.024]], "the_16_nearest_atoms_from_the_guest_by_charge_Å": {"+3, not settled": [["As", 1.06, -2.29, -0.64], ["As", 1.06, 2.3, -0.64], ["Te", -0.43, 0.01, -2.61], ["Te", 2.11, 0.01, 1.7], ["Te", -1.82, -1.76, 1.11], ["Te", -1.81, 1.77, 1.11], ["As", -0.36, 0.01, 2.86], ["As", 2.16, 0.0, -3.52], ["Te", 3.45, -2.04, -1.68], ["Te", 3.45, 2.06, -1.68], ["Te", -4.03, 0.01, -1.69], ["Te", 1.57, -3.99, 1.37], ["Te", 1.58, 4.0, 1.36], ["Te", -0.11, -3.97, -2.33], ["Te", -0.11, 3.98, -2.32], ["As", -0.94, -4.05, 2.17]], "+2, not settled": [["Te", 0.13, -0.12, 2.78], ["Te", -0.15, -0.11, -2.78], ["Te", -1.84, -2.08, 0.31], ["Te", 1.84, -2.09, -0.33], ["Te", 1.89, 2.04, -0.4], ["Te", -1.92, 2.04, 0.38], ["As", 2.94, -0.15, 1.55], ["As", -2.95, -0.15, -1.57], ["As", 1.1, 1.99, 4.12], ["As", -1.12, 1.99, -4.13], ["Te", 0.17, 4.07, 2.69], ["Te", -0.19, 4.06, -2.7], ["Te", 3.62, -0.01, -3.35], ["Te", -3.64, -0.01, 3.34], ["As", -4.34, -2.0, 1.45], ["As", 4.33, -2.02, -1.46]], "-1, not settled": [["As", -1.68, 1.78, 0.64], ["As", -0.71, -2.3, 0.86], ["As", 0.59, -0.1, -2.51], ["Te", 1.81, 1.94, -0.23], ["Te", -2.52, -0.04, -0.99], ["Te", 1.7, -2.2, -0.13], ["Te", 0.6, -0.04, 2.78], ["As", 3.14, -0.14, 2.1], ["As", 0.93, 3.82, -1.93], ["Te", -0.2, 2.01, -3.96], ["Te", -1.91, 3.94, -0.94], ["Te", 3.2, -0.12, -3.23], ["Te", -1.86, -4.07, -0.82], ["Te", -0.25, -2.21, -3.99], ["Te", -3.05, -0.1, 3.64], ["As", 0.77, -4.21, -2.16]]}}}, "notes": {"on all the methods": ["Charges from +4 to −4 were calculated, in a supercell of 50 atoms whose images lie 10.0 Å apart. There, at one mean-value k-point, away from Γ, VASP relaxed 90 defect structures with PBEsol, and then, with r²SCAN+rVV10, the best at each charge that the defect held. A relaxation stops, often at its first step in the second functional, once it is predicted to gain under 4 meV more in the first or 8 meV in the second (16 after its first step), and that gain is counted. One that runs out of steps may have up to 50 meV left. The size correction (after Kumagai and Oba) uses a static permittivity of 21 to 140 by axis.", "Only its likeliest places were calculated, so a lower one may have been missed.", "A guest that takes a host atom's site, and leaves that atom between the others, can count as this defect too, but the search often misses such forms. The values aren't compared with those of the two as separate defects, which may cost less.", "Every value leaves out spin–orbit coupling, which in r²SCAN+rVV10 narrows the host's gap by 0.14 eV (26%).", "The host was relaxed with its symmetry kept. On a coarser k-mesh that both codes took, VASP's gap with the supercell's PAW files differs from our DFT code's in HSE06 by −0.042 eV (−5.5%), and in DD-RSH-CAM by −0.019 eV (−3.1%). The conduction-band bottom is set by our DFT code's gap, so depths below it from VASP's cells would change by as much against VASP's own.", "DD-RSH-CAM's share of exact exchange comes from the electronic permittivity in r²SCAN, and wasn't made self-consistent. Fitted to the screening in the random-phase approximation on r²SCAN's bands, its inverse range is 1.20 Å⁻¹.", "The search can miss a lower structure. In the quickest 59 settled defects of a random sample, twelve further random starting structures at each charge that they held lowered the least energy at some Fermi level by over 0.1 eV in 8, in r²SCAN's first supercell, and by up to 1.3 eV (26% of that gap). This record's search had no such random structures.", "These energies are the first supercell's alone, at one k-point. ", "To scale any error here, 0.1 eV is 13% of this crystal's gap in HSE06. The tests and other runs of ours that the methods' notes cite mostly used earlier builds of the programs."], "on r²SCAN+rVV10": ["At a charge of +1, HSE06's search found another spin lower, by up to 0.80 eV. That may not have been run or counted in r²SCAN, so its energy there may be too high, and a level wrong or missing.", "The band edges are HSE06's, by our DFT code, 0.8 eV apart, with the top placed by VASP. Aligned by the mean electrostatic potential, HSE06's valence-band top lies 0.15 eV below r²SCAN+rVV10's, and its conduction-band bottom 0.09 eV above r²SCAN+rVV10's, whose gap is 0.52 eV with the supercell's settings. Unless it is said below, a deep level stays put while those edges move, so its depth changes by that edge's shift.", "The defect's levels aren't settled, since at a charge of −3 and −4 a rearrangement reached the far half of the cell. Started from the same rearrangement, the perfect supercell gains nothing that matters in PBEsol, so the rearrangement is the defect's own, and reaches too far for this cell.", "The study goes on without counting those runs of the defect, so none of the numbers below is settled. That leaves no calculated state at a charge of −3, though one there may be stable. It may lie far lower, so any formation energy below may be far too high, and any charge beyond those that were calculated is a guess. As the Fermi level rises through the gap, the defect's charge goes from +3 to +2, then −1. (+3/+2) lies 0.28 eV above the valence-band top and 0.48 eV below the conduction-band bottom. (+2/−1) lies 0.57 eV above the valence-band top and 0.19 eV below the conduction-band bottom. It takes more than one electron at once (negative U), and there the charge +1 lies 0.13 eV higher and 0 lies 0.04 eV higher.", "Formation energy, not settled: 1.39 eV with the Fermi level in mid-gap (0.36 eV at the valence-band top and 1.59 eV at the conduction-band bottom), under the conditions of growth that favour the defect most, with a chemical potential, counted from the element at 0 K, of −1.18 eV for Cr, in equilibrium with elemental As and solid CrAsTe₃ from our own calculations.", "At a charge of +3 the defect can capture an electron from the conduction-band bottom, which frees 0.48 eV. Its luminescence isn't settled, since too much of its relaxation depends on how the final state lies in the supercell. The atoms then rearrange, by 29.7 amu^½ Å in mass-weighted distance. An atom moves by 1.5 Å or more, even to the nearest copy of the final structure. Any error in HSE06's gap passes into these energies. The two charges' structures weren't found in matching places and orientations, and copies that are alike in the crystal can differ in energy in this supercell at its one k-point. So the final state was relaxed again from its copy nearest the initial structure, and ended 0.06 eV lower.", "At a charge of +4, +2, −2, −3 and −4 at least one starting structure didn't settle, or moved atoms too far out for this cell, and is left out. Where Cr has a partly filled d or f shell, its levels are less sure, since r²SCAN misplaces such a shell. At a charge of +4 a state with four unpaired electrons lay lowest in PBEsol, but had some of its charge in a band. So the one that was kept, with no unpaired electrons, may be an excited state, and that charge more stable than it seems. That near the valence-band top, and at so high a charge, (+3/+2) may not lie in the gap at all, given the error of the correction for the cell's size.", "These further numbers aren't settled. States at a charge of −3 and −4 aren't counted, since a rearrangement reached the far half of the cell. If they are counted, then by r²SCAN+rVV10's own states, at +4, +3, +2, +1, 0, −1, −2, −3 and −4, the uncounted state at a charge of −3 misses being stable by 0.35 eV, and the uncounted state at a charge of −4 misses being stable by 0.59 eV. A carrier in a wide orbital is counted from its band edge there, and moves with it from r²SCAN to HSE06. The energy of so spread an electron depends on the cell. At its one k-point, the perfect crystal's lowest empty level lies 0.09 eV above the conduction-band bottom.", "The chemical potentials rest on energies at 0 K in r²SCAN+rVV10, by our DFT code, of the elements, the host and any competing phases, each relaxed within its symmetry and searched for lower magnetic states in small cells. Those phases were picked from lists of known and predicted crystals by earlier calculations and learned potentials' estimates, so one may have been missed. Unmeasured cells that seem to be only the host with a little of the guest weren't counted.", "The potentials depend on a compound of which our lists have no measured structure. If it isn't really so stable, the defect would usually cost less.", "Only the nearest neighbours are listed, so longer bonds may be left out."], "on HSE06": ["The defect's levels aren't settled, since at a charge of −3 and −4 a rearrangement reached the far half of the cell. Started from the same rearrangement, the perfect supercell gains nothing that matters in PBEsol, so the rearrangement is the defect's own, and reaches too far for this cell. The study goes on without counting those runs of the defect, so none of the numbers below is settled. That leaves no calculated state at a charge of −3, though one there may be stable. It may lie far lower, so any formation energy below may be far too high, and any charge beyond those that were calculated is a guess.", "Our DFT code then relaxed the perfect cell and 15 of the defect's structures in HSE06, on the same lattice but without dispersion forces. The perfect cell's atoms moved by up to 0.03 Å, which gained 0.08 eV, and the defect's structures were given the same moves beforehand. The valence-band top and the gap of 0.73 eV are HSE06's by our DFT code for the crystal's own cell, whose atoms were relaxed likewise, but on a k-mesh and with its symmetry kept. That narrowed the gap by 0.03 eV.", "At each structure's end our DFT code searched for a lower electronic state, with the net spin free. The atoms were held in that search, so it can miss a state that is lower only once they have moved. At a charge of +4 the state that counts is that search's, with opposed moments and no net spin, and lies 0.94 eV below the state with no net spin from which the search began, which is part of its gain on relaxing. At a charge of +1 the state that counts is that search's, with three unpaired electrons, and lies 0.80 eV below the state with one unpaired electron from which the search began, which is part of its gain on relaxing. At a charge of −4 it found a state 0.65 eV lower, with a net moment of 2.0 μB, which isn't counted, since a carrier is in a band or a wide orbital there, which gains too much by exchange with itself in so small a cell.", "As the Fermi level rises through the gap, the defect's charge goes from +2 to +1, then 0. (+2/+1) lies 0.65 eV above the valence-band top and 0.08 eV below the conduction-band bottom. (+1/0) isn't settled: at a charge of 0, a further electron may well be held like the one before it, but this method can't show by how much. It isn't known whether the defect can turn negative.", "Counting from the valence-band top, the study from r²SCAN+rVV10's energies, in HSE06's gap of 0.76 eV on r²SCAN's structure, has (+3/+2) at 0.28 eV; (+2/−1) at 0.57 eV.", "The defect's own relaxation in HSE06 gained 1.07 eV at +4, 0.05 eV at +3, 0.22 eV at +2, 0.87 eV at +1, 0.23 eV at 0, 0.08 eV at −1, 0.17 eV at −2 and 0.19 eV at −4.", "At a charge of +4, +2, −2, −3 and −4 at least one starting structure didn't settle, or moved atoms too far out for this cell, and is left out. Where Cr has a partly filled d or f shell, its levels are less sure, since its starting structures and spins come from semilocal functionals, and a hybrid too can misplace such a shell.", "These further numbers aren't settled. Another state at a charge of +4 isn't counted, since some of the charge is in a band. A state at a charge of −3 isn't counted, since a rearrangement reached the far half of the cell before the hybrid's own relaxation, and some of the charge is in a band. Another state at a charge of −4 isn't counted, since a rearrangement reached the far half of the cell before the hybrid's own relaxation. If they are counted, then by HSE06's own states, at +4, +3, +2, +1, 0, −1, −2, −3 and −4, (+4/+2) lies 0.01 eV above the valence-band top, (+1/0) lies 0.06 eV inside the conduction band, the uncounted state at a charge of −3 misses being stable by 0.51 eV and the uncounted state at a charge of −4 misses being stable by 1.43 eV. The energy of so spread an electron depends on the cell. At its one k-point, the perfect crystal's lowest empty level lies 0.16 eV above the conduction-band bottom, and the electron gains up to 0.09 eV by exchange with itself. The energy of so spread a hole depends on the cell. At its one k-point, the perfect crystal's highest filled level lies 0.17 eV below the valence-band top, and the hole gains up to 0.09 eV by exchange with itself.", "Only the nearest neighbours are listed, so longer bonds may be left out."], "on DD-RSH-CAM": ["The defect's levels aren't settled, since at a charge of −3 and −4 a rearrangement reached the far half of the cell. Started from the same rearrangement, the perfect supercell gains nothing that matters in PBEsol, so the rearrangement is the defect's own, and reaches too far for this cell. The study goes on without counting those runs of the defect, so none of the numbers below is settled. That leaves no calculated state at a charge of −3, though one there may be stable. It may lie far lower, so any formation energy below may be far too high, and any charge beyond those that were calculated is a guess.", "Our DFT code then relaxed the perfect cell and 15 of the defect's structures in DD-RSH-CAM, on the same lattice but without dispersion forces. The perfect cell's atoms moved by up to 0.02 Å, which gained 0.01 eV, and the defect's structures were given the same moves beforehand. The valence-band top and the gap of 0.60 eV are DD-RSH-CAM's by our DFT code for the crystal's own cell, whose atoms were relaxed likewise, but on a k-mesh and with its symmetry kept. That hardly changed the gap. DD-RSH-CAM's share of exact exchange falls from 100% at short range to 3% at long range, which is the inverse of the crystal's electronic permittivity, and is half way between at 0.4 Å.", "At each structure's end our DFT code searched for a lower electronic state, with the net spin free. The atoms were held in that search, so it can miss a state that is lower only once they have moved. At a charge of +4 the state that counts is that search's, with four unpaired electrons, and lies 2.64 eV below the state with no net spin from which the search began, which is part of its gain on relaxing.", "Its levels in DD-RSH-CAM aren't settled, since not every run finished soundly.", "Counting from the valence-band top, the study from r²SCAN+rVV10's energies, in HSE06's gap of 0.8 eV, has (+3/+2) at 0.28 eV; (+2/−1) at 0.57 eV. That puts (+3/+2) 0.48 eV and (+2/−1) 0.19 eV below HSE06's conduction-band bottom.", "These further numbers aren't settled. A state at a charge of −3 isn't counted, since a rearrangement reached the far half of the cell before the hybrid's own relaxation, and some of the charge is in a band. A state at a charge of −4 isn't counted, since a rearrangement reached the far half of the cell before the hybrid's own relaxation. A state at a charge of −2 isn't counted, since in the hybrid even the atoms far from the defect moved a long way. A state at a charge of −4 isn't counted, since our DFT code's search led to an electronic state 2.77 eV lower, for which there is no sound result. If they are counted, then by DD-RSH-CAM's own states, at +4, +3, +2, +1, 0, −1, −2, −3 and −4, the charge is +2 throughout the gap, the uncounted state at a charge of −3 misses being stable by 0.78 eV, the uncounted state at a charge of −4 misses being stable by 2.71 eV, the uncounted state at a charge of −2 misses being stable by 0.22 eV and the uncounted state at a charge of −4 misses being stable by 3.66 eV. The energy of so spread an electron depends on the cell. At its one k-point, the perfect crystal's lowest empty level lies 0.14 eV above the conduction-band bottom, and the electron gains up to 0.06 eV by exchange with itself."]}, "run_times": ["HSE06 single point, with a search for lower states, in our DFT code (50 atoms): 590 s on 8 vCPUs (Intel Xeon).", "HSE06 relaxation, with a search for lower states, in our DFT code, 17 runs (50 to 51 atoms): 341 to 6,760 s each on 8 vCPUs (AMD EPYC, Intel Xeon).", "HSE06 band edges of the host in our DFT code, 2 runs (10 atoms): 55 to 85 s each on 16 vCPUs (AMD EPYC, Intel Xeon).", "HSE06 relaxation of the host's own cell in our DFT code (10 atoms): 131 s on 8 vCPUs (Intel Xeon).", "DD-RSH-CAM single point, with a search for lower states, in our DFT code (50 atoms): 337 s on 8 vCPUs (AMD EPYC).", "DD-RSH-CAM relaxation, with a search for lower states, in our DFT code, 16 runs (50 to 51 atoms): 358 to 13,456 s each on 8 vCPUs (AMD EPYC, Intel Xeon).", "DD-RSH-CAM band edges of the host in our DFT code, 2 runs (10 atoms): 92 to 96 s each on 16 vCPUs (Intel Xeon).", "DD-RSH-CAM relaxation of the host's own cell in our DFT code (10 atoms): 118 s on 8 vCPUs (Intel Xeon)."]}